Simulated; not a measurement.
{"material": "amorphous Ni₆₀Al₂₈Si₁₂", "family": "amorphous metals", "design": {"base": "Ni", "second": "Al", "second_percent": 28, "third": "Si", "third_percent": 12, "fourth": null, "fourth_percent": 0}, "nominal_atomic_percent": {"Al": 28.0, "Ni": 60.0, "Si": 12.0}, "method": "One cell of this glass, which learned potentials quenched from the melt and DFT then relaxed. One cell's values scatter about the glass's. So fast a quench leaves more disorder than a real glass has, and the composition may really crystallise or unmix. VASP then calculated the cells in r²SCAN at one k-point, without spin. A cell counts as relaxed if no force is over 0.15 eV/Å. For the moduli, our DFT code relaxed the atoms of this cell further, to a tolerance of 0.01 eV/Å, in r²SCAN at one k-point, at VASP's volume and with spin treated as in VASP. No atom moved by more than 0.06 Å. Our DFT code then relaxed the atoms again under each of six strains, at ±1%. A cell gives no moduli if an atom then moves by over 0.15 Å. One k-point is coarse for a metal, so a finer mesh could move the moduli either way. The moduli are Voigt's averages, an upper bound. Neighbours are counted within the mean of their solid-angle shells, and their means are over the atoms. The mean bond length averages each kind of bond's median. The formation energy is from the elements' crystals and molecules, whose runs had their own cutoff and k-meshes, with no correction.", "check_against_measurements": {"summary": "Against measurements on amorphous metals, this method's mean error, and its root-mean-square error in a change, were: density 3% high and 9% (31 cases); Young's modulus 9% low and 17% (58 cases, and 2 with no value). Over amorphous materials of all sorts, they were 1% high and 2% for 50 bond lengths, and 1% high and 13% for 53 coordination numbers. No formation energy or thermal conductivity was compared. Magnetisations were compared almost only for alloys rich in Fe, Co and Ni. The spins start parallel, so a dilute alloy can keep a moment here and really be no ferromagnet, as Co₄₅Y₅₅ did, with 0.12 T. Moduli for which DFT relaxed the atoms under strain, as here, weren't compared with measurements. In those that were, a learned potential proposed how the atoms shift, which relaxes them less fully, and so gives stiffer values. So this record's method is probably further below measured moduli, on average, than that comparison shows.", "properties": {"density": {"bar": "missed, with an error in a change of 9%, against a bar of 5.5% and 80% for predicting no change", "least_change_taken_as_resolved": "10%"}, "Young's modulus": {"bar": "unchecked", "least_change_taken_as_resolved": "22%"}}}, "atoms_in_the_cell": {"Al": 28, "Ni": 60, "Si": 12}, "density_g_per_cm3": 6.647, "youngs_modulus_gpa": 145.314, "mean_coordination": 12.14, "mean_bond_length_angstrom": 2.527, "formation_energy_ev_per_atom": -0.469, "bulk_modulus_gpa": 181.073, "shear_modulus_gpa": 53.18, "failures": [], "structure_from_the_learned_potential": {"cubic_cell_side_angstrom": 10.475, "positions_angstrom": {"Al": [[5.472, 7.661, 7.169], [6.853, 8.571, 10.394], [7.591, 4.351, 2.298], [1.913, 2.025, 5.669], [10.14, 1.81, 4.464], [6.269, 1.1, 6.554], [1.208, 5.271, 7.552], [4.181, 3.152, 4.431], [7.585, 3.677, 7.483], [0.327, 5.468, 10.152], [8.044, 3.937, 4.957], [3.052, 3.457, 1.453], [2.434, 7.321, 3.362], [2.66, 8.4, 7.563], [4.479, 6.295, 9.67], [9.767, 7.632, 5.983], [4.364, 5.891, 5.381], [6.261, 0.984, 2.297], [8.924, 1.477, 0.237], [9.538, 6.055, 2.114], [7.199, 3.453, 10.148], [1.528, 9.324, 5.142], [9.919, 3.2, 8.525], [0.783, 5.356, 4.383], [0.476, 8.639, 9.892], [7.846, 0.343, 4.262], [7.927, 7.271, 8.202], [2.532, 0.714, 1.179]], "Ni": [[7.51, 8.614, 6.103], [0.963, 7.153, 1.29], [2.529, 9.912, 9.58], [1.75, 3.166, 3.625], [9.253, 5.403, 6.761], [5.59, 3.801, 6.247], [3.518, 6.156, 7.524], [2.348, 0.294, 7.195], [1.749, 6.95, 5.825], [0.325, 0.215, 0.597], [0.044, 3.57, 5.955], [1.798, 0.72, 3.609], [9.351, 3.806, 0.784], [8.414, 1.88, 6.054], [0.386, 9.362, 7.581], [6.932, 5.93, 6.244], [7.989, 10.038, 1.528], [6.71, 9.61, 8.221], [8.631, 6.125, 4.308], [9.97, 0.1, 2.912], [3.778, 8.29, 5.299], [6.801, 5.928, 0.032], [10.473, 1.258, 7.016], [4.779, 7.116, 3.312], [2.196, 7.077, 9.526], [5.773, 9.63, 4.618], [8.848, 9.743, 9.544], [5.955, 5.169, 8.308], [10.327, 7.029, 8.288], [3.252, 5.072, 3.378], [5.636, 2.466, 8.608], [1.459, 9.268, 2.319], [8.652, 5.158, 9.113], [6.676, 0.708, 10.22], [0.136, 7.73, 3.766], [4.618, 9.886, 6.908], [4.004, 1.428, 2.846], [9.739, 9.956, 5.312], [4.535, 8.612, 9.207], [8.97, 7.276, 0.044], [9.773, 3.935, 3.307], [3.11, 6.009, 1.155], [5.055, 7.635, 1.015], [4.023, 1.949, 6.743], [2.637, 4.316, 5.87], [2.507, 4.588, 9.627], [6.408, 2.261, 4.342], [4.879, 4.111, 10.412], [8.296, 8.607, 3.649], [1.108, 4.708, 1.814], [8.026, 1.521, 8.456], [3.221, 2.064, 9.525], [1.717, 2.924, 7.862], [3.827, 9.419, 3.015], [5.448, 3.28, 2.255], [8.398, 2.05, 2.563], [6.051, 4.998, 3.981], [1.014, 2.73, 10.436], [4.732, 10.102, 0.798], [7.213, 6.861, 2.219]], "Si": [[4.689, 0.396, 8.878], [6.152, 8.929, 2.506], [0.302, 2.238, 2.044], [2.973, 8.421, 0.822], [4.923, 1.927, 0.479], [3.941, 3.908, 7.979], [5.26, 5.476, 1.797], [0.98, 0.947, 8.995], [6.63, 7.286, 4.498], [3.773, 0.312, 4.959], [9.747, 8.642, 1.753], [8.719, 10.196, 7.286]]}}, "structure_relaxed_by_dft": {"cubic_cell_side_angstrom": 10.485, "positions_angstrom": {"Al": [[5.496, 7.75, 7.101], [6.807, 8.611, 10.381], [7.58, 4.382, 2.288], [1.884, 2.075, 5.666], [10.138, 1.834, 4.46], [6.219, 1.138, 6.546], [1.158, 5.397, 7.51], [4.179, 3.119, 4.454], [7.585, 3.644, 7.485], [0.305, 5.472, 10.165], [8.029, 3.948, 4.951], [3.049, 3.455, 1.431], [2.454, 7.303, 3.242], [2.599, 8.374, 7.518], [4.49, 6.311, 9.674], [10.068, 7.595, 6.088], [4.385, 5.869, 5.371], [6.275, 0.994, 2.266], [8.899, 1.478, 0.247], [9.553, 6.077, 2.184], [7.178, 3.446, 10.189], [1.629, 9.264, 5.061], [9.915, 3.243, 8.546], [0.828, 5.309, 4.381], [0.483, 8.663, 9.985], [7.895, 0.324, 4.243], [7.854, 7.226, 8.277], [2.521, 0.711, 1.173]], "Ni": [[7.757, 8.395, 6.101], [0.958, 7.142, 1.283], [2.536, 9.939, 9.531], [1.773, 3.147, 3.584], [9.164, 5.474, 6.833], [5.567, 3.767, 6.287], [3.571, 6.158, 7.519], [2.282, 0.285, 7.093], [1.992, 6.849, 5.659], [0.317, 0.261, 0.549], [10.428, 3.611, 6.006], [1.803, 0.7, 3.634], [9.346, 3.815, 0.798], [8.393, 1.855, 6.028], [0.372, 9.441, 7.717], [6.857, 5.899, 6.263], [8.001, 10.029, 1.529], [6.709, 9.616, 8.14], [8.671, 6.201, 4.437], [10.003, 0.155, 2.876], [3.868, 8.277, 5.279], [6.783, 5.937, 0.054], [10.437, 1.285, 7.04], [4.792, 7.099, 3.312], [2.189, 7.09, 9.503], [5.847, 9.597, 4.743], [8.85, 9.749, 9.531], [5.986, 5.145, 8.341], [10.235, 7.083, 8.424], [3.288, 5.053, 3.37], [5.65, 2.461, 8.633], [1.462, 9.283, 2.282], [8.616, 5.149, 9.175], [6.687, 0.694, 10.211], [0.172, 7.704, 3.804], [4.525, 9.932, 6.928], [4.002, 1.427, 2.834], [9.84, 9.927, 5.309], [4.528, 8.608, 9.196], [8.916, 7.295, 0.137], [9.762, 3.965, 3.327], [3.112, 5.986, 1.125], [5.041, 7.64, 1.04], [3.961, 1.962, 6.812], [2.651, 4.323, 5.908], [2.479, 4.617, 9.61], [6.416, 2.239, 4.334], [4.859, 4.116, 10.41], [8.32, 8.604, 3.633], [1.111, 4.713, 1.807], [8.044, 1.504, 8.434], [3.213, 2.11, 9.51], [1.676, 2.997, 7.85], [3.866, 9.428, 3.065], [5.448, 3.282, 2.243], [8.391, 2.079, 2.576], [6.033, 4.969, 4.0], [1.001, 2.777, 10.423], [4.711, 10.115, 0.789], [7.227, 6.875, 2.232]], "Si": [[4.7, 0.389, 8.919], [6.149, 8.944, 2.557], [0.281, 2.277, 2.024], [2.968, 8.429, 0.779], [4.922, 1.926, 0.467], [3.952, 3.92, 8.018], [5.259, 5.473, 1.805], [1.027, 1.008, 8.987], [6.624, 7.285, 4.511], [3.826, 0.364, 4.96], [9.772, 8.648, 1.809], [8.723, 10.167, 7.247]]}}, "run_times": ["tight r²SCAN relaxation in our DFT code, 6 runs (100 atoms): 15 to 44 s each on 16 vCPUs (AMD EPYC, Intel Xeon).", "r²SCAN relaxations in our DFT code at a strain of each sign, 26 runs (100 atoms): 34 to 152 s each on 16 vCPUs (AMD EPYC, Intel Xeon)."]}